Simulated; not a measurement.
{"formula": "FePd15Bi4", "space_group": "P4/mmm", "property": "plasma frequency and Fermi velocity", "method": {"name": "r²SCAN", "program": "The DFT code and BoltzTraP2 26.3.1", "known_error": "In our tests on 28 metals, its plasma frequencies missed the measured ones by 13% in the median and were mostly too high, most of all in the magnets Fe and FeSn, at 1.7 and 2.6 times the measured."}, "notes": ["BoltzTraP2 interpolated the bands from 1071 irreducible k-points. The sums over the Fermi surface are at 300 K, without spin–orbit coupling. The plasma frequency is Drude's, unscreened. All electrons are taken to have one mean free path λ, which isn't calculated. Correlations that make electrons heavier are left out.", "These are the figures of the magnetic order that is given, and can change much with that order.", "The remaining notes are on the crystal's structure and ground state.", "r²SCAN puts the magnetic metals Cr, Fe and Co too low in energy beside many of their compounds, so one that has been made can seem unstable, most of all where that element is among its competing phases.", "r²SCAN can give a metal moments that are too large, or that the real one lacks, and can choose the wrong order."], "caution": "The crystal's structure or ground state is in some doubt; see the notes after the results.", "values": {"plasma_frequency_eV": 2.83, "rms_fermi_velocity_1e5_m_per_s": 3.11, "resistivity_times_mean_free_path_1e-16_ohm_m2": 22.5, "lowest_plasma_frequency_eV": 2.19, "highest_plasma_frequency_eV": 3.1, "resistivity_times_mean_free_path_along_best_axis_1e-16_ohm_m2": 18.9, "resistivity_times_mean_free_path_along_worst_axis_1e-16_ohm_m2": 36.2, "spin_polarisation_of_current_percent": 6}, "structure": {"cell": {"a": 4.069, "c": 20.146}, "sites": [["Fe", "1a", 0, 0, 0], ["Pd", "1c", 0.5, 0.5, 0], ["Pd", "2e", 0, 0.5, 0.5], ["Pd", "2h", 0.5, 0.5, 0.1957], ["Pd", "2h", 0.5, 0.5, 0.3985], ["Pd", "4i", 0, 0.5, 0.089], ["Pd", "4i", 0, 0.5, 0.2956], ["Bi", "2g", 0, 0, 0.1884], ["Bi", "2g", 0, 0, 0.3963]], "relaxed_in": "r²SCAN", "starting_structure": "a calculated one from the Alexandria database"}, "ground_state": {"method": "r²SCAN", "program": "dft", "energy_above_hull_meV_per_atom": 20, "magnetic_order": "ferromagnetic", "kind_of_order_is_decided_in_this_method": false}, "notes_on_the_results": {"notes": ["The plasma frequency is 3.10 eV in the ab plane and 2.19 along c, with a root mean square of 2.83.", "The resistivity times λ is 18.9 × 10⁻¹⁶ Ω m² in the ab plane and 36.2 along c, with a harmonic mean of 22.5.", "The mean plasma frequency is 2.06 eV for the majority spin and 1.93 eV for the minority spin, which add in squares. In these sums the two spins have 0.20 and 0.33 states per eV and atom, with root-mean-square velocities of 3.70 and 2.69 × 10⁵ m/s. With one relaxation time, the current's spin polarisation is 6%, in favour of the majority spin.", "The remaining notes are on the crystal's structure and ground state.", "The magnetic order is undecided, since the lowest states are too close to rank with confidence."]}, "run_times": {"this_property": ["r²SCAN single point with band energies, 18 runs (20 atoms, 676 k-points, spin-polarised): from 2.1 min (bands at 180 k-points) to 4.3 min (bands at 227 k-points) on 16 vCPUs (Intel Xeon), summing to 57 min.", "BoltzTraP2, band interpolation and Boltzmann transport, 5 runs (20 atoms): from 6 s (24 bands, 180 irreducible k-points) to 19 s (26 bands, 1,071 irreducible k-points) on 4 vCPUs (AMD EPYC), summing to 47 s.", "Together these used 15 vCPU-hours."]}}